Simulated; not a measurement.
{"formula": "CaGa2S4", "space_group": "Fddd", "property": "large polarons", "method": {"name": "r²SCAN, by Fröhlich's model and Feynman's solution of it, from the band masses, the Born charges and the vibrations at Γ", "program": "dft", "known_error": "In our tests on six simple semiconductors and halides, the electrons' coupling lay within 20% of the value that follows from measurements in five (listed by Devreese, arXiv:cond-mat/0004497) and was half of it in CuCl (whose measured phonon we took from memory), and holes, edges of d or f bands and compounds of Pb, Bi or Po weren't tested."}, "notes": ["Masses are in electron masses, at the polar phonons' energy from each band edge, and α is the Fröhlich coupling. The model leaves out short-range forces, which can trap a carrier whatever its α.", "Here k is in the reciprocal vectors of the cell that is given.", "The remaining notes are on the crystal's structure and ground state.", "The gap in r²SCAN is typically 20 to 30% too narrow, by our tests."], "structure": {"origin_choice": 2, "cell": {"a": 12.15, "b": 20.129, "c": 20.23}, "sites": [["Ca", "8a", 0.125, 0.125, 0.125], ["Ca", "8b", 0.125, 0.125, 0.625], ["Ca", "16g", 0.125, 0.125, 0.3728], ["Ga", "32h", 0.0861, 0.3043, 0.2498], ["Ga", "32h", 0.1243, 0.2617, 0.7507], ["S", "32h", 0.0008, 0.3439, 0.4986], ["S", "32h", 0.0015, 0.2502, 0.6653], ["S", "32h", 0.0014, 0.0002, 0.9147], ["S", "32h", 0.0158, 0.0814, 0.7512]], "relaxed_in": "r²SCAN", "starting_structure": "a calculated one from the Materials Project"}, "values": {"electron_frohlich_coupling": 1.54, "electron_polaron_binding_meV": 57, "electron_polaron_mass_m_e": 0.87, "hole_frohlich_coupling": 1.96, "hole_polaron_binding_meV": 73, "hole_polaron_mass_m_e": 1.5, "mean_longitudinal_polar_phonon_meV": 36}, "ground_state": {"method": "r²SCAN", "program": "dft", "energy_above_hull_meV_per_atom": 0, "magnetic_order": "none"}, "notes_on_the_results": {"notes": ["ε∞ is 5.19 and ε₀ is 10.3, and 1/ε∞ − 1/ε₀, as a mean over directions, is 0.0958. The longitudinal polar modes that screen most lie between 19 and 50 meV.", "Electrons, at a point near k = (0, 0.44, 0): the conductivity mass is 0.65, and α uses ⟨√m⟩² = 0.67. Summed over the polar modes, α is 1.54, and with a mean phonon of 36 meV the length √(ħ/2mω) is 12.5 Å. The polaron is bound by 57.2 meV, and its mass is 0.87. At 0.14 Å⁻¹ from this edge the band is still within 0.02 eV of it, where even the heaviest fitted mass would put it 0.08 eV away. So the band is flatter along that way than the model takes it to be, or has another valley there, and these carriers' values are rough. Another valley at a point near k = (0.04, 1, 1), 0.11 eV further from the gap, is left out.", "Holes, at a point near k = (0, 0.89, 0): the conductivity mass is 0.95, and α uses ⟨√m⟩² = 1.1, over 2 bands. Summed over the polar modes, α is 1.96, and with a mean phonon of 36 meV the length √(ħ/2mω) is 9.8 Å. The polaron is bound by 73.2 meV, and its mass is 1.5. With the band's anisotropy, the coupling is taken to add to the polaron's mass as α = 2.40 would in a round band. The bands' mixing, which is left out, would make the polaron heavier. By direction and band, the masses run from about 0.47 to 3.0 or more, so one mass stands for them only roughly. Another valley at a point near the zone-boundary point k = (0, 0, 1), 0.12 eV further from the gap, is left out."]}, "run_times": {"this_property": ["r²SCAN DFPT Γ-point phonons, permittivity and Born charges with their ground state (56 atoms, 2×2×2 k-mesh, further k-points of its own for the field's response): 4.0 min on 16 vCPUs (AMD EPYC).", "r²SCAN single point with band energies, 10 runs (56 atoms, 2×2×2 k-mesh): from 12 s (bands at 1 k-point) to 2.0 min (bands at 99 k-points) on 16 vCPUs (AMD EPYC), summing to 6.0 min.", "Together these used 2.7 vCPU-hours."]}}